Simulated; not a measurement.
{"formula": "CuV2(P2O7)2", "space_group": "P2_1/c", "property": "orbital make-up of the electronic states", "method": {"name": "r²SCAN+U (U = 1 eV on V), with Löwdin's projections of the states", "program": "our DFT code", "known_error": "In our tests on eleven compounds of Cr to Ni, VASP's U, which acts on other orbitals than our DFT code's, gave the d states 1 to 9 points more of the valence edge, in one made the lowest empty state another band's, and moved the d states' centre up by up to 0.4 eV and the anion's p down by up to 0.6 in the five where those were compared, while another choice of orbitals often changes a share by 10 to 60% of itself."}, "notes": ["Our DFT code projects the states on free atoms' orbitals, made orthogonal by Löwdin's method, and our own script averages over energy, so counts and shares are approximate.", "A shell's centre is the mean energy of the middle 80% of its filled states, over all its element's atoms, and its marks are the means around their 10% and 90% points. Its count includes its share of the bonds, so a formally empty shell has one too.", "Energies are from the valence-band top, and states are counted down to −12 eV. A shell may have gaps between its marks, so its centre is a mean and needn't be a level. Weight in a distant band can pull a mark far out, and the centre too.", "The U lowers the filled states of the shell that it acts on and raises the empty ones, so these figures depend on its size.", "The shares of the highest filled and the lowest empty state are means over any states that are degenerate with them. Those within 0.3 eV can differ, since a flatter band nearby can outweigh that state.", "The rest of the states lies in shells that aren't named, such as most elements' outer s, or in no orbital, as between the atoms. Most metals' empty p shells aren't projected on, so their neighbours' counts and shares take in part of that weight.", "The remaining notes are on the crystal's structure and ground state.", "r²SCAN+U can choose the wrong magnetic order, or give one to a crystal that really has none."], "caution": "Some of these results are doubtful; see the notes after them.", "structure": {"cell": {"a": 6.604, "b": 5.197, "c": 16.88, "beta": 111.15}, "sites": [["Cu", "2a", 0, 0, 0], ["V", "4e", 0.21, 0.2491, 0.8836], ["P", "4e", 0.1164, 0.2523, 0.6697], ["P", "4e", 0.4532, 0.232, 0.5964], ["O", "4e", 0.0132, 0.5309, 0.8828], ["O", "4e", 0.0359, -0.0067, 0.1185], ["O", "4e", 0.1251, 0.2198, 0.258], ["O", "4e", 0.2584, 0.2023, 0.0145], ["O", "4e", 0.3595, 0.2261, 0.6717], ["O", "4e", 0.375, 0.5643, 0.3817], ["O", "4e", 0.465, 0.035, 0.4092]], "relaxed_in": "r²SCAN+U (U = 1 eV on V)", "starting_structure": "a guess, made by putting other elements into another crystal's structure, and relaxing or resizing it with learned potentials"}, "values": {"filled_shells": {"Cu 3d": {"electrons_per_atom": 9.2, "centre_eV": -3.16, "lower_mark_eV": -5.8, "upper_mark_eV": -1.9}, "V 3d": {"electrons_per_atom": 3.0, "centre_eV": -2.46, "lower_mark_eV": -7.3, "upper_mark_eV": -0.2}, "P 3p": {"electrons_per_atom": 1.1, "centre_eV": -7.1, "lower_mark_eV": -10.4, "upper_mark_eV": -3.7}, "O 2p": {"electrons_per_atom": 5.0, "centre_eV": -4.8, "lower_mark_eV": -8.5, "upper_mark_eV": -2.3}}, "shares_within_0.3_eV_of_the_valence_band_top_percent": {"V 3d": 71, "O 2p": 25, "Cu 3d": 1, "P 3p": 1, "the rest": 2}, "shares_within_0.3_eV_of_the_conduction_band_bottom_percent": {"Cu 3d": 62, "O 2p": 28, "V 3d": 3, "P 3p": 1, "the rest": 6}, "shares_of_the_highest_filled_state_percent": {"V 3d": 68, "O 2p": 30, "the rest": 2}, "shares_of_the_lowest_empty_state_percent": {"Cu 3d": 65, "O 2p": 26, "V 3d": 2, "P 3p": 1, "the rest": 6}, "other_spins_edge_below_the_valence_band_top_eV": 1.36, "other_spins_edge_above_the_conduction_band_bottom_eV": 2.12, "top_and_bottom_have_opposite_spins": false}, "ground_state": {"method": "r²SCAN+U", "program": "our DFT code", "energy_above_hull_meV_per_atom": 0, "magnetic_order": "ferrimagnetic"}, "notes_on_the_results": {"notes": ["What a shell has below the lowest energy that is counted, as in the 2s bands of N, O and F, is left out, so its count can be short. That limit may run through a band here, so the marks and centres of P 3p may depend on it.", "The remaining notes are on the crystal's structure and ground state.", "The electrons with a U may settle in several states, and this is the lowest that a search found in this cell.", "The crystal has moments on Cu, which has no U, and in our tests on such compounds the gap in r²SCAN+U was typically a third of HSE06's."]}, "run_times": {"this_property": ["Our DFT code, r²SCAN+U single point with density of states (42 atoms, 90 k-points, 396-point k-mesh for the density of states, spin-polarised): 9.6 min on 16 vCPUs (Intel Xeon)."]}}